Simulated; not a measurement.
{"formula": "SiTe3", "space_group": "Pnma", "property": "surface energy and work function", "of": {"face": "(0 1 0)", "termination": "Te, with SiTe at 2.01 Å beneath it as cut"}, "method": {"name": "r²SCAN+rVV10 on a slab", "program": "dft", "known_error": "In our r²SCAN tests, work functions were 0.2 eV too low on average and up to 0.7 (37 faces of 16 crystals), and five elements' mean surface energies within 21% of measurement; compounds' are untested."}, "notes": ["The surface stress is rough: in our test on one face of a metal, it went from 0.8 to 1.9 N/m with the mesh and the thickness.", "The cut breaks 4.2 Te–Te (2.78 Å) bonds per nm², for the two new faces together.", "The slab is bare and stoichiometric. A learned potential (PET-OMat) chose its cut and starting positions, from which r²SCAN+rVV10 relaxed it, with its middle held. A reconstruction may have been missed, and no other thickness was tried.", "The values leave out spin–orbit coupling."], "caution": "Some of these results are doubtful; see the notes after them.", "values": {"surface_energy_J_per_m2": 0.31, "work_function_eV": null, "tensile_surface_stress_averaged_over_directions_N_per_m": 0.6, "outer_atoms_move_out_from_slab_middle_A": {"Te": {"least": -0.11, "greatest": 0.03}}}, "structure": {"cell": {"a": 6.456, "b": 11.274, "c": 7.327}, "sites": [["Si", "4c", 0.0143, 0.25, 0.0864], ["Te", "4c", 0.1206, 0.25, 0.4176], ["Te", "8d", 0.1395, 0.0719, 0.9069]], "relaxed_in": "r²SCAN+rVV10", "starting_structure": "a calculated one from the Alexandria database", "slab": {"atoms": 16, "thickness_A": 11.3, "surface_cell": {"a": 6.46, "b": 7.33, "gamma": 90.0}}}, "ground_state": {"method": "r²SCAN+rVV10", "program": "dft", "energy_above_hull_meV_per_atom": 73, "magnetic_order": "none"}, "notes_on_the_results": {"notes": ["The crystal has next to no gap, but the slab has one of 0.45 eV, and its Fermi level is taken at the middle of that. So its levels are unreliable, and aren't given as values.", "Relaxing forms new Te–Te bonds of 2.80 Å in place of severed ones.", "The atoms of so soft a crystal can stay where the learned potential left them, with forces under the limit, so the outer atoms' moves are unsure.", "The remaining notes are on the crystal's structure and ground state.", "The ground state's bands, in r²SCAN+rVV10, touch or overlap only slightly, and that functional can close a real gap."]}, "run_times": {"this_property": ["The learned potential PET-OMat, first guess at the structure, which DFT may not use (16 atoms): 8 s on 4 vCPUs (AMD EPYC).", "The learned potential PET-OMat, screening and relaxations of candidate slabs, 3 runs (at most 128 atoms): from 2.5 min (1 face) to 15 min (13 faces) on 16 vCPUs (AMD EPYC), summing to 23 min.", "r²SCAN+rVV10 relaxation in a fixed cell, 4 runs (cell with vacuum): from 38 s (16 atoms, 30 k-points, 8 steps) to 1.8 min (32 atoms, 24 k-points, 9 steps) on 16 vCPUs (AMD EPYC), summing to 5.2 min.", "r²SCAN+rVV10 single point, 7 runs: from 24 s (16 atoms, 405 k-points) to 49 s (32 atoms, 45 k-points, cell with vacuum) on 16 vCPUs (AMD EPYC), summing to 4.0 min.", "r²SCAN+rVV10 single point with band energies, 3 runs (cell with vacuum): from 33 s (16 atoms, 72 k-points, bands at 16 k-points) to 67 s (32 atoms, 45 k-points, bands at 14 k-points) on 16 vCPUs (AMD EPYC), summing to 2.5 min.", "Together these used 9.1 vCPU-hours.", "These runs were for 4 cuts of its faces together."]}}